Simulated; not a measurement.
{"subject": "Segregation of Si in place of Al to the coincidence interface of IrAl(110) with Ta-terminated WC-type TaN(0001)", "series": ["Guests in place of Al at the coincidence interface of IrAl(110) with Ta-terminated WC-type TaN(0001), in which the guest changes", "Si in place of Al at the interfaces of IrAl (CsCl type), in which the other material or the faces that meet changes"], "method": "Plane-wave PAW r²SCAN, at a cutoff of 570 eV, with no spin–orbit coupling, zero-point energy or entropy. The periodic cell has 220 sites and one guest for every 1.14 nm² of the interface, 9.9 Å from its images. Its size is fixed, and its second interface, whose atoms are held, is 13.0 Å away across the IrAl. The learned potential PET-MAD proposed forms at the interface from 80 starts. r²SCAN relaxed 8 of those forms, mostly the likeliest to be lowest. The perfect crystal, in a cell of 128 sites, was searched likewise. Throughout, the perfect crystal included, the guest replaces one Al atom. It may prefer another sort of site, which isn't compared here. A guest beside a vacancy wasn't tried, and a large one may lie lower there. Nor was it tried on the sites of the TaN or inside that, where it may lie lower. Relaxations ran to 0.015 eV/Å, looser than the program's default, on 4 k-points with a Gaussian smearing of 0.25 eV. Each energy is a single point on 21 k-points, at a smearing of 0.15 eV, with a search for lower electronic states, extrapolated to no smearing. In those the program solves a few k-points and interpolates to the rest, which isn't its default, and the search's trials take a coarser mesh. The other cells' meshes are about as dense. The other methods are such single points on r²SCAN's lowest structures, scaled to their own volume of IrAl: PBEsol (480 eV, lengths × 0.9984) and RPBE (480 eV, lengths × 1.0128). Neighbours are an element's atoms up to 1.25 times as far as its nearest. A segregation energy is a form's energy less that of the guest's lowest form in the perfect crystal, so a negative one means that the interface binds it. Whether the guest would dissolve or precipitate isn't tested.", "known_errors": "In our tests on 6 cases at interfaces, twice the area moved the lowest segregation energy by 0.04 eV on average (8% of the mean size, and at most 0.11 eV), and the change in the work of separation by 0.07 eV on average (8% of the mean size, and at most 0.18 eV). Harder searches on other potentials found a form over 0.05 eV lower, in the bulk or at the interface, in none of 20 random cases, and on the faces in 4 of 20. None of those tests had a compound wire or SiO2. Perfect IrAl is barely stable against vacancies, and in r²SCAN slightly unstable. ", "lab_check": "Too few measurements could be compared to pass or fail our segregation energies at interfaces. Against the only one, a loosely measured enthalpy at Al's interface with Al₂O₃, r²SCAN bound the guest too weakly, by 57% of the measured size.", "clean_interface": {"method": "r²SCAN", "surface_cells_of_wire_and_partner": [9, 16], "angle_between_their_shortest_lattice_vectors_deg": 5.9, "wire_strain_percent": 0, "partner_principal_strains_percent": [-0.4, -4.2], "wire_thickness_A": 13.0, "partner_thickness_A": 11.1, "wire_atoms_in_a_full_layer": 18, "wire_atoms_added_at_the_interface": 0, "wires_outer_layers": [{"atoms": 18, "spacing_from_the_partners_first_layer_A": 2.38}], "pairs_across_the_interface": {"Al-N": {"shortest_A": 3.87}, "Al-Ta": {"shortest_A": 2.74, "within_3.49_A": {"pairs_per_nm2": 24.5, "mean_A": 2.96}}, "Ir-N": {"shortest_A": 3.82}, "Ir-Ta": {"shortest_A": 2.73, "within_3.73_A": {"pairs_per_nm2": 27.2, "mean_A": 3.01}}}, "work_of_separation_J_m2": 4.76, "work_of_parting_one_layer_within_the_wire_J_m2": 3.9, "found_by": "learned potentials' searches over translations and the number of the wire's formula units, with the lowest forms relaxed in r²SCAN. The orientation and termination were chosen, and the interface was kept sharp."}, "in_the_perfect_crystal": [{"form": "in place of Al", "r²SCAN": {"site_without_the_guest": {"neighbours": "8 Ir at a mean 2.59 Å and 6 Al at a mean 2.99 Å", "Voronoi_volume_A3": 13.4}, "guest_to_neighbours_A": {"Ir": [2.55, 2.55, 2.55, 2.55, 2.55, 2.55, 2.55, 2.55], "Al": [3.02, 3.02, 3.02, 3.02, 3.02, 3.02]}, "guest_Voronoi_volume_A3": 13.0, "largest_move_of_the_host_A": 0.05, "guest_Bader_charge_e": 1.26, "guest_Hirshfeld_moment_muB": 0.0}, "PBEsol": {"guest_Hirshfeld_moment_muB": 0.0}, "RPBE": {"guest_Hirshfeld_moment_muB": 0.0}}], "at_the_interface": [{"form": "in place of Al, 1.2 Å from the plane", "such_places_per_nm2": 0.88, "r²SCAN": {"site_without_the_guest": {"neighbours": "6 Ir at a mean 2.59 Å, 3 Ta at a mean 2.99 Å and 4 Al at a mean 2.97 Å", "Voronoi_volume_A3": 14.3}, "guest_to_neighbours_A": {"Ir": [2.45, 2.47, 2.53, 2.55, 2.65, 2.72], "Ta": [2.66, 2.72], "Al": [2.97, 3.0, 3.05, 3.09]}, "guest_Voronoi_volume_A3": 13.8, "largest_move_of_the_host_A": 0.07, "guest_Bader_charge_e": 0.75, "guest_Hirshfeld_moment_muB": 0.0, "segregation_energy_eV": -1.04}, "PBEsol": {"guest_Hirshfeld_moment_muB": 0.0}, "RPBE": {"guest_Hirshfeld_moment_muB": 0.0}}, {"form": "in place of Al, 1.2 Å from the plane", "such_places_per_nm2": 0.88, "r²SCAN": {"site_without_the_guest": {"neighbours": "6 Ir at a mean 2.59 Å, 3 Ta at a mean 2.94 Å and 4 Al at a mean 2.97 Å", "Voronoi_volume_A3": 14.3}, "guest_to_neighbours_A": {"Ir": [2.45, 2.46, 2.53, 2.59, 2.67, 2.69], "Ta": [2.7, 2.7, 3.26], "Al": [2.97, 2.98, 3.07, 3.08]}, "guest_Voronoi_volume_A3": 13.8, "largest_move_of_the_host_A": 0.1, "guest_Bader_charge_e": 0.74, "guest_Hirshfeld_moment_muB": 0.0, "segregation_energy_eV": -0.97}}, {"form": "in place of Al, 1.2 Å from the plane", "such_places_per_nm2": 0.88, "r²SCAN": {"site_without_the_guest": {"neighbours": "6 Ir at a mean 2.59 Å, 3 Ta at a mean 2.96 Å and 4 Al at a mean 2.98 Å", "Voronoi_volume_A3": 14.3}, "guest_to_neighbours_A": {"Ir": [2.45, 2.48, 2.51, 2.56, 2.62, 2.71], "Ta": [2.66, 2.78, 3.24], "Al": [2.96, 3.02, 3.05, 3.09]}, "guest_Voronoi_volume_A3": 13.8, "largest_move_of_the_host_A": 0.11, "guest_Bader_charge_e": 0.78, "guest_Hirshfeld_moment_muB": 0.0, "segregation_energy_eV": -0.96}}, {"form": "in place of Al, 1.2 Å from the plane", "such_places_per_nm2": 0.88, "r²SCAN": {"site_without_the_guest": {"neighbours": "6 Ir at a mean 2.61 Å, 3 Ta at a mean 2.96 Å and 4 Al at a mean 3.01 Å", "Voronoi_volume_A3": 14.7}, "guest_to_neighbours_A": {"Ir": [2.5, 2.5, 2.56, 2.59, 2.61, 2.73], "Ta": [2.67, 2.82, 3.25], "Al": [3.03, 3.03, 3.07, 3.08]}, "guest_Voronoi_volume_A3": 14.3, "largest_move_of_the_host_A": 0.06, "guest_Bader_charge_e": 0.68, "guest_Hirshfeld_moment_muB": 0.0, "segregation_energy_eV": -0.9}}, {"form": "in place of Al, 1.2 Å from the plane", "such_places_per_nm2": 0.88, "r²SCAN": {"site_without_the_guest": {"neighbours": "6 Ir at a mean 2.60 Å, 3 Ta at a mean 2.91 Å and 4 Al at a mean 2.98 Å", "Voronoi_volume_A3": 14.4}, "guest_to_neighbours_A": {"Ir": [2.48, 2.49, 2.53, 2.62, 2.63, 2.66], "Ta": [2.71, 2.77, 3.09], "Al": [2.97, 3.01, 3.06, 3.09]}, "guest_Voronoi_volume_A3": 13.9, "largest_move_of_the_host_A": 0.08, "guest_Bader_charge_e": 0.7, "guest_Hirshfeld_moment_muB": 0.0, "segregation_energy_eV": -0.88}}, {"form": "in place of Al, 1.2 Å from the plane (the roomiest site)", "such_places_per_nm2": 0.88, "r²SCAN": {"site_without_the_guest": {"neighbours": "6 Ir at a mean 2.62 Å, 3 Ta at a mean 2.97 Å and 4 Al at a mean 3.01 Å", "Voronoi_volume_A3": 14.8}, "guest_to_neighbours_A": {"Ir": [2.54, 2.54, 2.58, 2.6, 2.62, 2.67], "Ta": [2.71, 2.73, 3.37], "Al": [3.04, 3.04, 3.06, 3.08]}, "guest_Voronoi_volume_A3": 14.4, "largest_move_of_the_host_A": 0.08, "guest_Bader_charge_e": 0.61, "guest_Hirshfeld_moment_muB": 0.0, "segregation_energy_eV": -0.86}}, {"form": "in place of Al, 3.3 Å from the plane (the tightest site)", "such_places_per_nm2": 0.88, "r²SCAN": {"site_without_the_guest": {"neighbours": "8 Ir at a mean 2.59 Å and 6 Al at a mean 2.99 Å", "Voronoi_volume_A3": 13.4}, "guest_to_neighbours_A": {"Ir": [2.47, 2.53, 2.53, 2.54, 2.56, 2.57, 2.57, 2.58], "Al": [3.0, 3.01, 3.01, 3.02, 3.04, 3.05]}, "guest_Voronoi_volume_A3": 12.9, "largest_move_of_the_host_A": 0.07, "guest_Bader_charge_e": 1.25, "guest_Hirshfeld_moment_muB": 0.0, "segregation_energy_eV": -0.5}}], "lowest_form": {"segregation_energy_eV": {"r²SCAN": -1.04, "PBEsol": -0.96, "RPBE": -0.92}, "agreement": "The methods agree on the sign. In r²SCAN, PBEsol and RPBE the interface binds the guest. They span 0.12 eV, or 12% of the largest."}, "cohesion": {"method": "The cell is parted between its two materials by 13 Å of vacuum, with a dipole correction, and relaxed. The change in the work of separation is the guest's energy on the faces less that in its lowest form at the interface (Rice and Wang's measure), so a positive one strengthens it and a negative one embrittles it. This is ideal brittle parting, with no plasticity, and it matters only as far as the guest gathers there. r²SCAN relaxed 4 of the potential's forms on the faces. The two materials stay joined at the cell's second interface.", "lab_check": "This sort missed its lab check, of the sign of a guest's effect on adhesion. With the guest in the lowest form that counted on either face, r²SCAN (in some cases r²SCAN+rVV10) had the right sign in 12 of 13 cases where it lowers a measured adhesion, and in 6 of 11 where it raises one (3 of 11 before we found values on oxides' faces unsound, and stopped counting them). With the guest kept on the wire's face those were 9 of 13 and 9 of 11. Most of the measurements are loose, and a bare face can be far more reactive than a real one.", "doubts": ["Some of these results are doubtful; see the notes after them."], "with_the_guest_on_the_face_of_the_wire": {"form": "in place of Al, in the outermost plane of the face of IrAl", "r²SCAN": {"site_without_the_guest": {"neighbours": "6 Ir at a mean 2.65 Å and 4 Al at a mean 3.02 Å"}, "guest_to_neighbours_A": {"Ir": [2.51, 2.51, 2.52, 2.52, 2.66, 2.66], "Al": [3.02, 3.02, 3.02, 3.02]}, "largest_move_of_the_host_A": 0.09, "guest_Bader_charge_e": 0.81, "guest_Hirshfeld_moment_muB": 0.0, "change_in_work_function_eV": 0.01, "segregation_energy_eV": -1.29}, "PBEsol": {"guest_Hirshfeld_moment_muB": 0.0}, "RPBE": {"guest_Hirshfeld_moment_muB": 0.0}, "change_in_work_of_separation_eV_per_guest": {"r²SCAN": -0.26, "PBEsol": -0.18, "RPBE": -0.21}, "at_this_coverage": {"r²SCAN": {"J_m2": -0.04, "percent_of_the_clean_work": -0.8}}, "agreement": "The methods agree on the sign. In r²SCAN, PBEsol and RPBE it lowers the work of separation of the interface. They span 0.08 eV, or 31% of the largest."}, "with_the_guest_on_the_face_of_the_other_material": {"form": "1.9 Å beyond the outermost plane of the face of TaN, with one Al site left empty on the other face", "r²SCAN": {"site_without_the_guest": {"neighbours": "6 Ir at a mean 2.65 Å and 4 Al at a mean 3.02 Å"}, "guest_to_neighbours_A": {"Ta": [2.56, 2.58, 2.58], "N": [3.41]}, "largest_move_of_the_host_A": 0.08, "guest_Bader_charge_e": -0.71, "guest_Hirshfeld_moment_muB": 0.07, "change_in_work_function_eV": 0.01, "segregation_energy_eV": 1.45}, "PBEsol": {"guest_Hirshfeld_moment_muB": 0.0}, "RPBE": {"guest_Hirshfeld_moment_muB": 0.0}, "change_in_work_of_separation_eV_per_guest": {"r²SCAN": 2.48, "PBEsol": 2.88, "RPBE": 2.17}, "at_this_coverage": {"r²SCAN": {"J_m2": 0.35, "percent_of_the_clean_work": 7.3}}, "agreement": "The methods agree on the sign. In r²SCAN, PBEsol and RPBE it raises the work of this parting, which isn't the easiest. They span 0.71 eV, or 25% of the largest."}, "notes_on_the_results": {"doubts": ["In r²SCAN, on the faces, the cell without the guest is magnetic, which may be an artefact.", "The clean IrAl parts more easily within itself, so this isn't where the joint would break, and its own atoms may also gain by staying on the other face."]}}, "structure": {"about": "The lowest form at the interface, relaxed in r²SCAN, in Å, from the guest outwards. The interface is normal to z.", "cell": [[8.981, 4.234, 0.0], [-8.981, 8.467, 0.0], [-0.547, 1.34, 24.128]], "atoms": "Si 0.00 0.00 0.00; Ir 1.38 -2.02 -0.06; Ir -1.45 2.00 -0.14; Ir 1.50 2.03 -0.13; Ir -1.52 -2.05 -0.07; Ir 1.43 -0.03 -2.24; Ta -1.36 0.19 2.28; Ir -1.52 -0.05 -2.25; Ta 1.46 -0.04 2.29; Al 2.96 0.00 -0.07; Al -2.99 -0.02 -0.11; Al -0.04 2.09 -2.23; Al -0.06 -2.16 -2.20; Ta -0.16 -2.46 2.31; Ta 0.29 2.57 2.30; N 0.15 0.93 3.78; Al -0.04 4.15 -0.06; Al 2.92 -2.15 -2.16; Al -0.13 -4.23 -0.02; Al 2.95 2.08 -2.22; Al -3.05 2.07 -2.16; N -1.51 -1.46 3.76; Al -3.03 -2.15 -2.21; N 1.32 -1.71 3.77; Al -0.05 -0.04 -4.35; Ta -3.02 -2.21 2.29; Ta -2.44 2.83 2.31; Ta 2.67 -2.68 2.31; Ta 3.09 2.27 2.27; N -2.65 1.19 3.78; Ta -4.17 0.45 2.33; Ir 4.35 -2.11 -0.02; N 2.98 0.68 3.78; Ta 4.33 -0.28 2.33; Ir 1.44 4.18 -2.21; Ir 4.43 -0.02 -2.23; Ir 4.49 2.11 -0.08; Ir -4.54 2.03 -0.05; Ir -1.57 4.19 -2.19; Ir 1.41 -4.27 -2.17; Ir 1.44 2.08 -4.35; Ir 1.44 -2.16 -4.32; Ir -1.56 2.08 -4.33; Ir -1.57 -4.26 -2.20; Ir -4.53 -0.05 -2.24; Ir -1.55 -2.16 -4.34; Al 2.85 -4.26 -0.03; Al -3.08 4.17 -0.05; Al 2.93 -0.04 -4.33; Al -3.04 -0.04 -4.33; N -0.95 3.60 3.79; N 1.84 3.31 3.76; Ta -1.32 0.22 5.21; Ta 1.49 -0.04 5.22; N -0.35 -4.07 3.82; Ta 1.02 -5.03 2.37; Ta -0.19 -2.41 5.24; Ta -0.72 5.28 2.34; Ta 0.37 2.61 5.22; N -4.33 -1.20 3.76; Al 5.89 0.00 -0.04; N 4.13 -1.96 3.79; Al -5.99 -0.07 -0.10; Al -0.06 4.19 -4.30; Al -0.07 -4.28 -4.29; N 2.46 -4.33 3.82; Ta -3.00 -2.15 5.22; Ta 2.63 -2.67 5.24; Ta -2.43 2.88 5.23; Ta -5.18 3.15 2.35; Ir 4.41 -4.28 -2.17; Ir 4.43 -2.16 -4.30; Ta 3.17 2.34 5.22; N -3.73 3.87 3.81; Ir -4.55 2.07 -4.29; Ir 1.43 -0.04 -6.46; Al 5.90 -2.16 -2.13; Ta 5.48 -2.93 2.33; Ir -1.56 -0.04 -6.46; Ir -4.55 -2.16 -4.35; Ta -4.12 0.49 5.23; Al 2.93 -4.28 -4.28; Al -3.06 4.19 -4.28; N 0.18 0.94 6.67; Al -6.06 2.07 -2.11; Al -0.07 2.07 -6.45; Ta 4.30 -0.30 5.23; N -5.44 1.48 3.80; Al -0.06 -2.16 -6.45; N 5.81 0.42 3.81; N -1.50 -1.44 6.69; N 1.30 -1.71 6.70; N -2.62 1.20 6.68; Al 5.92 -0.04 -4.32; N 2.98 0.67 6.68; Ta 0.95 -5.05 5.26; Ta -6.95 0.77 2.33; Al 2.94 -2.16 -6.42; Al 2.93 2.07 -6.46; Al -3.06 2.07 -6.42; Al -6.04 -0.04 -4.32; Al -3.06 -2.16 -6.46; Ta -0.75 5.26 5.24; Ta 7.18 -0.54 2.36; Ir 7.32 -2.13 0.01; N -0.94 3.59 6.68; N 1.87 3.32 6.67; Ir 1.44 4.19 -6.42; Ir -1.55 4.19 -6.40; Ir 4.43 -0.04 -6.44; Ir 1.44 -4.27 -6.39; Ir -1.56 -4.27 -6.41; N -0.38 -4.08 6.71; Ir -4.55 -0.04 -6.44; Ir -7.63 2.06 0.02; N -4.31 -1.18 6.68; Ta -5.23 3.15 5.25; Ta 5.43 -2.94 5.24; N 4.11 -1.97 6.70; N 6.94 -2.21 3.81; Ta -1.31 0.23 8.14; Ta 1.49 -0.04 8.14; N 2.43 -4.35 6.71; Ta -0.20 -2.42 8.16; Ta 0.38 2.62 8.12; N -3.74 3.86 6.69; Al -0.09 -0.05 -8.63; Ta -6.92 0.76 5.24; N -5.43 1.47 6.69; Ir 7.42 -2.16 -4.28; Ta 7.12 -0.56 5.25; N 5.79 0.41 6.70; Ir 4.43 -4.28 -6.39; Ir 1.45 -2.17 -8.53; Ir -7.55 2.07 -4.28; Ir 1.42 2.07 -8.56; Ir -1.57 2.08 -8.54; Ta -3.00 -2.15 8.14; Ir -1.56 -2.16 -8.55; Ta -2.42 2.88 8.14; Ta 2.61 -2.68 8.16; Al 5.94 -2.16 -6.40; Ta 3.18 2.35 8.13; Al -0.05 -6.39 -6.39; Al -6.05 2.08 -6.40; Al 2.92 -0.05 -8.63; Ta -4.11 0.50 8.14; Al -3.08 -0.05 -8.61; Ta 4.29 -0.31 8.15; N -8.22 1.76 3.81; Al 8.89 -2.17 -2.11; Al -0.06 4.20 -8.56; Al -0.04 -4.27 -8.54; N 0.19 0.96 9.57; Ta 0.93 -5.06 8.17; Ta -0.74 5.26 8.16; N -1.51 -1.44 9.59; Ir 4.45 -2.17 -8.50; N 1.28 -1.72 9.62; Ir -4.55 2.09 -8.51; N 6.92 -2.23 6.70; Ir -4.57 -2.16 -8.56; Al 2.96 -4.27 -8.52; Al -3.04 4.20 -8.53; N -2.60 1.23 9.58; N 2.98 0.68 9.58; Ta -5.23 3.15 8.16; Ta 5.42 -2.95 8.16; N -0.90 3.60 9.57; N 1.90 3.34 9.56; Al 5.93 -0.04 -8.58; N -0.41 -4.10 9.60; Al -6.06 -0.04 -8.58; N -4.30 -1.16 9.57; N 4.09 -1.99 9.63; Ta -6.91 0.77 8.15; N -8.23 1.74 6.70; N 2.42 -4.35 9.60; Ta 7.10 -0.57 8.16; Ir 1.36 -0.07 -10.76; Ir -1.66 -0.02 -10.75; Al -0.03 -2.20 -10.67; Al -0.13 2.11 -10.71; N -3.73 3.86 9.58; N -5.40 1.49 9.60; Ta -1.29 0.25 11.05; Ta 1.46 -0.04 11.05; N 5.76 0.39 9.59; Al 3.01 -2.18 -10.64; Al 2.86 2.08 -10.71; Al -3.10 2.11 -10.69; Ta 0.46 2.64 11.01; Al -3.08 -2.18 -10.70; Ta -0.28 -2.49 11.10; Ir 7.45 -2.16 -8.47; Ir -7.53 2.09 -8.48; Ir -1.49 -4.30 -10.62; Ir 1.52 -4.27 -10.63; Ir 4.45 -0.08 -10.68; Ir 1.40 4.26 -10.69; Ir -1.55 4.25 -10.68; Ta -2.35 2.91 11.03; Ta -3.02 -2.20 11.06; Ir -4.63 0.01 -10.72; Ta 2.54 -2.76 11.11; Ta 3.23 2.35 11.03; Ta -4.06 0.51 11.05; Ta 4.24 -0.34 11.06; N 6.91 -2.26 9.62; Ta 0.92 -5.07 11.07; Ta -0.71 5.23 11.09; Ir 4.49 -4.24 -10.66; Al -0.01 -6.35 -10.67; Al 6.02 -2.14 -10.65; Al -6.05 2.11 -10.68; Ta -5.20 3.17 11.06; Ta 5.41 -3.00 11.10; N -8.22 1.73 9.61; Ta -6.86 0.76 11.07; Ta 7.05 -0.60 11.07"}, "run_times": ["relaxations with the learned potential PET-MAD, which propose the guest's sites, 3 runs (128 to 220 atoms): 43 to 265 s each on 16 vCPUs (AMD EPYC, Intel Xeon).", "r²SCAN relaxation, 2 runs (128 atoms): 139 to 210 s each on 8 vCPUs (AMD EPYC, Intel Xeon).", "r²SCAN single point, with a search for lower electronic states, in the DFT code, 2 runs (128 to 220 atoms): 34 to 899 s each on one H200.", "r²SCAN single point, with a search for lower electronic states, in the DFT code (128 atoms): 413 s on 16 vCPUs (AMD EPYC).", "PBEsol stresses of the perfect crystal, for its lattice, in the DFT code (2 atoms): 8 s on 16 vCPUs (AMD EPYC).", "PBEsol single point, with a search for lower electronic states, in the DFT code, 2 runs (128 atoms): 118 to 142 s each on 16 vCPUs (AMD EPYC, Intel Xeon).", "RPBE stresses of the perfect crystal, for its lattice, in the DFT code (2 atoms): 8 s on 16 vCPUs (AMD EPYC).", "RPBE single point, with a search for lower electronic states, in the DFT code, 2 runs (128 atoms): 145 to 177 s each on 16 vCPUs (Intel Xeon).", "r²SCAN relaxation, 2 runs (220 atoms): 25 s each on one H200.", "r²SCAN relaxation, 9 runs (220 atoms): 513 to 801 s each on 16 vCPUs (AMD EPYC, Intel Xeon, Intel Xeon 6975P-C).", "r²SCAN single point, with a search for lower electronic states, in the DFT code, 8 runs (220 atoms): 982 to 1,478 s each on 32 vCPUs (AMD EPYC, Intel Xeon).", "PBEsol single point, with a search for lower electronic states, in the DFT code, 3 runs (220 atoms): 37 to 80 s each on one H100.", "PBEsol single point, with a search for lower electronic states, in the DFT code, 2 runs (220 atoms): 41 to 67 s each on one H200.", "RPBE single point, with a search for lower electronic states, in the DFT code, 3 runs (220 atoms): 38 to 100 s each on one H100.", "RPBE single point, with a search for lower electronic states, in the DFT code, 2 runs (220 atoms): 46 to 72 s each on one H200.", "r²SCAN relaxation, 5 runs (220 atoms): 25 to 43 s each on one H100.", "r²SCAN single point, with a search for lower electronic states, in the DFT code, 2 runs (220 atoms): 457 to 717 s each on one H100."]}